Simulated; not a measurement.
{"formula": "NaCu2TeCl8", "space_group": "P-1", "property": "magnetic ground state among collinear orders", "method": {"name": "r²SCAN+U+rVV10 (U = 3 eV on Cu)", "program": "dft", "known_error": "It can choose the wrong order, or give one to a crystal that really has none, and on three antiferromagnets of divalent Cu in our tests, r²SCAN with a U made the strongest coupling 1.3 to 1.9 times the measured one. Its competing phases and elements may have used any of our builds. Put on one zero, their energies agreed within 0.13 meV per atom in nine of ten, but about one magnetic run in fifty ended in another state."}, "notes": ["The moments are spins alone, and a site's is that within a sphere whose radius is about 0.4 of its atom's shortest bond.", "A label such as Cl4 counts that element's sites, in the structure's order.", "The values with spin–orbit coupling rest on a further run, with no atom moved and the spins started along c. All the others leave it out.", "In our tests on five chlorides and bromides, the gap in r²SCAN with a U was up to 1.5 eV too narrow."], "caution": "Some of these results are doubtful; see the notes after them.", "values": {"magnetic_order": "ferromagnetic", "kind_of_order_is_decided_in_this_method": false, "net_moment_μB_per_formula_unit": 1.0, "magnetisation_T": 0.04, "site_moments_μB": {"Cu": 0.32, "Cl4": 0.1}, "with_spin_orbit": {"sizes_of_spin_moments_μB": {"Cu": 0.32}, "net_spin_moment_μB_per_formula_unit": 0.99}, "without_it_on_the_same_k_points": {"sizes_of_spin_moments_μB": {"Cu": 0.32}, "net_spin_moment_μB_per_formula_unit": 1.0}, "list_of_orders": [{"order": "parallel spins", "energy_meV_per_magnetic_atom": 0}, {"order": "spins opposed in none of the Cu–Cu pairs at 2.95 Å, all at 5.57 Å, none at 5.94 Å and all at 6.11 Å", "energy_meV_per_magnetic_atom": 0.2}, {"order": "spins opposed in none of the Cu–Cu pairs at 2.95 Å, none at 5.57 Å, all at 5.94 Å and half at 6.11 Å", "energy_meV_per_magnetic_atom": 0.6}, {"order": "spins opposed in none of the Cu–Cu pairs at 2.95 Å, all at 5.57 Å, all at 5.94 Å and half at 6.11 Å", "energy_meV_per_magnetic_atom": 0.9}, {"order": "spins opposed in all of the Cu–Cu pairs at 2.95 Å, none at 5.57 Å, none at 5.94 Å and all at 6.11 Å", "energy_meV_per_magnetic_atom": 75}]}, "structure": {"cell": {"a": 6.199, "b": 6.4, "c": 7.986, "alpha": 108.82, "beta": 89.42, "gamma": 102.82}, "sites": [["Na", "1a", 0, 0, 0], ["Cu", "2i", 0.5318, 0.3476, 0.8228], ["Te", "1b", 0, 0, 0.5], ["Cl", "2i", 0.102, 0.7352, 0.2028], ["Cl", "2i", 0.1155, 0.7735, 0.6737], ["Cl", "2i", 0.3937, 0.2532, 0.5418], ["Cl", "2i", 0.4342, 0.2692, 0.0688]], "relaxed_in": "r²SCAN+U+rVV10 (U = 3 eV on Cu)", "starting_structure": "a calculated one from the Alexandria database"}, "ground_state": {"method": "r²SCAN+U+rVV10", "program": "dft", "energy_above_hull_meV_per_atom": 44}, "notes_on_the_results": {"notes": ["By their coarse meshes of k-points, the list's energies can be several meV off.", "The crystal's relaxation moved far from the starting structure.", "The crystal's strongest bonds, judged by their lengths, formed layers before its relaxation, and now form a three-dimensional network.", "The magnetic order is undecided, since the lowest states are too close to rank with confidence. One of them has opposed spins and no net moment, and the values are for another.", "This is the lowest state found from 23 collinear starts. The list's distances and energies, per Cu, are from rougher runs with fewer k-points, on the structure relaxed from parallel spins. With the full k-points, and relaxed only where that promised a gain, the best other state lies 0.2 meV per Cu higher. The gap depends on the order: in r²SCAN+U+rVV10 and on the same k-points, another state, with opposed spins and no net moment, has a gap that is 0.11 eV wider. In the rougher runs, an opposed order at +1.6 meV per Cu has a gap in r²SCAN+U+rVV10 that is 0.20 eV wider than parallel spins'. The list leaves out further states, from +0.9 up.", "The electrons with a U may settle in several states, and this is the lowest that a search found in this cell."]}}